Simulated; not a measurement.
{"formula": "BaP15", "space_group": "P-1", "property": "relaxed structure and formation energy", "method": {"name": "r²SCAN+rVV10", "program": "dft", "known_error": "On layered crystals in our tests, it missed measured formation enthalpies by 0.08 eV per atom and volumes by 1.9% on average. Its competing phases and elements may have used any of our builds. Put on one zero, their energies agreed within 0.13 meV per atom in nine of ten, but about one magnetic run in fifty ended in another state."}, "notes": ["A learned potential took the relaxation's first steps, and DFT finished it. No distortion of lower symmetry was looked for, except any that an order of spins or orbitals brings, so the crystal may be unstable against one.", "The hull is built from a list of measured and predicted phases of these elements, in the same method. Most of those were relaxed by a learned potential and then loosely by DFT, which in a few left the potential's cell as it was.", "The states at the Fermi level are averaged over about 0.1 eV.", "A label such as P1 counts that element's sites, in the structure's order.", "The formation energy is relative to bcc Ba and black P (measured enthalpies usually start from red P or else from white P, which lies higher).", "Our list of phases has no other structure of this formula, so none was compared."], "values": {"formation_energy_eV_per_atom": -0.186, "energy_above_hull_meV_per_atom": 49, "cohesive_energy_eV_per_atom": 3.65, "band_gap_eV": 0.0, "states_at_fermi_level_per_eV_per_atom": 0.3, "unenhanced_sommerfeld_coefficient_mJ_per_K2_per_mol_of_atoms": 0.71, "density_g_per_cm3": 2.82, "volume_Å3_per_atom": 22.14, "magnetic_order": "none", "dimensions_of_bonding": 2, "is_polar": false, "nearest_neighbours_Å": {"P–P": 2.16, "Ba–P": 3.23}, "neighbours": {"Ba": "10 P at 3.23 to 3.74 Å", "P1, P6, P9, P10, P13 and P14": "3 P at 2.19 to 2.28 Å", "P2": "3 P (1 at 2.17 and 2 at 2.22 Å)", "P3 and P7": "3 P at 2.18 to 2.30 Å and 1 Ba at 3.23 to 3.26 Å", "P4 and P11": "3 P at 2.19 to 2.40 Å", "P5": "2 P at 2.16 and 2.17 Å (97° apart) and 2 Ba at 3.30 and 3.32 Å", "P8": "3 P (2 at 2.20 and 1 at 2.32 Å) and 2 Ba at 3.53 and 3.69 Å", "P12": "3 P (1 at 2.16, 1 at 2.22 and 1 at 2.23 Å) and 1 Ba at 3.27 Å", "P15": "3 P (1 at 2.18, 1 at 2.27 and 1 at 2.32 Å) and 1 Ba at 3.26 Å"}, "lowest_mixture_of_other_formulas": [{"formula": "BaP10", "space_group": "Cmc2_1", "share_of_atoms": 0.688, "formation_energy_eV_per_atom": -0.342, "structure_is_from": "the Materials Project"}, {"formula": "P", "share_of_atoms": 0.312}], "energy_above_that_mixture_meV_per_atom": 49}, "structure": {"cell": {"a": 7.149, "b": 9.152, "c": 11.642, "alpha": 89.91, "beta": 101.51, "gamma": 107.97}, "sites": [["Ba", "2i", 0.2153, 0.2124, 0.5006], ["P", "2i", 0.0054, 0.3493, 0.9171], ["P", "2i", 0.0363, 0.8906, 0.1428], ["P", "2i", 0.0324, 0.433, 0.3272], ["P", "2i", 0.0934, 0.7703, 0.7965], ["P", "2i", 0.1245, 0.8973, 0.3327], ["P", "2i", 0.2221, 0.5779, 0.2176], ["P", "2i", 0.2531, 0.4985, 0.6802], ["P", "2i", 0.2763, 0.8841, 0.6717], ["P", "2i", 0.2998, 0.4608, 0.8753], ["P", "2i", 0.324, 0.9819, 0.083], ["P", "2i", 0.3318, 0.6938, 0.94], ["P", "2i", 0.3527, 0.7869, 0.3397], ["P", "2i", 0.3904, 0.2274, 0.127], ["P", "2i", 0.4538, 0.0953, 0.7827], ["P", "2i", 0.474, 0.7238, 0.6783]], "relaxed_in": "r²SCAN+rVV10", "before_relaxation": {"source": "a guess, made by putting other elements into another crystal's structure, and relaxing or resizing it with learned potentials", "space_group": "P-1", "cell": {"a": 7.221, "b": 9.433, "c": 12.558, "alpha": 90.72, "beta": 101.99, "gamma": 109.37}, "sites": [["Ba", "2i", 0.2166, 0.2218, 0.498], ["P", "2i", 0.0154, 0.3404, 0.8912], ["P", "2i", 0.0246, 0.8928, 0.1675], ["P", "2i", 0.0288, 0.4427, 0.329], ["P", "2i", 0.1107, 0.7567, 0.7914], ["P", "2i", 0.1168, 0.9034, 0.3442], ["P", "2i", 0.2138, 0.5983, 0.2336], ["P", "2i", 0.2441, 0.4933, 0.675], ["P", "2i", 0.2789, 0.8675, 0.6695], ["P", "2i", 0.3072, 0.4613, 0.8526], ["P", "2i", 0.3069, 0.9848, 0.1094], ["P", "2i", 0.3451, 0.6904, 0.9156], ["P", "2i", 0.3494, 0.8042, 0.3495], ["P", "2i", 0.3808, 0.2273, 0.1486], ["P", "2i", 0.4673, 0.0807, 0.7663], ["P", "2i", 0.4754, 0.7253, 0.6738]]}}, "notes_on_the_results": {"notes": ["Through its 10 P, Ba shares a face with 1 Ba.", "The strongest bonds, judged by their lengths, form layers, and the shortest contact between those is P–P at 3.12 Å.", "The relaxed crystal is itself among the listed phases, one built by analogy with a form of AgP₁₅.", "No lower state came from starting with parallel or opposed spins.", "Its Fermi level lies about 0.6 eV above a gap of about 0.9 eV, with 2 electrons between them for every 32 atoms."]}, "run_times": {"relaxation_and_ground_state": ["The learned potential PET-MAD, first guess at the structure, which DFT may not use (32 atoms): 15 s on 4 vCPUs (AMD EPYC).", "r²SCAN+rVV10 single point, 15 runs: from 13 s (32 atoms, 12 k-points, spin-polarised) to 60 s (64 atoms, 36 k-points, spin-polarised, light settings) on 16 vCPUs (AMD EPYC), summing to 8.1 min.", "r²SCAN+rVV10 relaxation, 3 runs (32 atoms): from 25 s (140 k-points, 2 steps) to 68 s (60 k-points, 13 steps) on 16 vCPUs (AMD EPYC), summing to 2.4 min.", "r²SCAN+rVV10 single point with band energies (32 atoms, 72 k-points, bands at 214 k-points): 86 s on 16 vCPUs (AMD EPYC).", "Together these used 3.2 vCPU-hours."]}}